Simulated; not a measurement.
{"formula": "Tl2CrPu3O12", "space_group": "C2/m", "property": "relaxed structure and formation energy", "method": {"name": "r²SCAN+U (U = 1 eV on Cr and 1 eV on Pu)", "program": "dft", "known_error": "On 18 oxides and halides of Np and Pu in our tests, each left out of the fit of its elements' energies, it missed measured formation enthalpies by 0.04 eV per atom on average, but, partly against estimated enthalpies, it put some halides 0.05 to 0.27 too low."}, "notes": ["A learned potential took the relaxation's first steps, and DFT finished it. No distortion of lower symmetry was looked for, except any that an order of spins or orbitals brings, so the crystal may be unstable against one.", "The values with spin–orbit coupling rest on a further run, with no atom moved and the spins started along c. All the others leave it out.", "The hull is built from a list of measured and predicted phases of these elements, in the same method. Most of those were relaxed by a learned potential and then loosely by DFT, which in a few left the potential's cell as it was.", "The energies of the metals with a U, and of O₂, F₂ and Cl₂, each have a shift that is fitted to measured formation enthalpies.", "The density takes Pu's mass number as 244.", "A label such as Pu1 counts that element's sites, in the structure's order.", "The formation energy is relative to hcp Tl, Cr's fitted energy, Pu's fitted energy and O₂'s fitted energy.", "Our list of phases has no other structure of this formula, so none was compared.", "The moments on plutonium are the spins alone, without the orbital moment, which opposes the spin and is usually as large or larger. The real moments on plutonium, and their order, may be quite different, or they may vanish.", "Plutonium has no stable isotope, so this crystal is radioactive.", "The formation energy isn't corrected for spin–orbit coupling.", "In our tests on oxides, the gap in r²SCAN with a U missed measured ones by 0.5 eV on average, and was about as often too wide as too narrow.", "With spin–orbit coupling a gap in r²SCAN+U is usually too narrow, so it needn't be nearer the real one than the gap without.", "r²SCAN+U can choose the wrong magnetic order, or give one to a crystal that really has none.", "With a U, an order of the d orbitals can distort a crystal far more than it really does."], "caution": "Some of these results are doubtful; see the notes after them.", "values": {"formation_energy_eV_per_atom": -2.194, "energy_above_hull_meV_per_atom": 213, "band_gap_eV": 1.08, "gap_is_direct": false, "least_direct_gap_eV": 1.18, "density_g_per_cm3": 8.25, "volume_Å3_per_atom": 15.49, "magnetic_order": "ferromagnetic", "kind_of_order_is_decided_in_this_method": true, "net_moment_μB_per_formula_unit": 8.0, "band_gap_with_spin_orbit_eV": 0.95, "dimensions_of_bonding": 3, "is_polar": false, "nearest_neighbours_Å": {"Pu–O": 1.86, "Cr–O": 1.95, "Tl–O": 2.91}, "neighbours": {"Tl": "10 O at 2.91 to 3.37 Å [4 more O at 3.95 to 4.04 Å]", "Cr": "6 O (4 at 1.95 and 2 at 2.00 Å) [CrO₆ octahedron, angles 84 to 96°]", "Pu1": "8 O (2 at 1.87, 2 at 2.36 and 4 at 2.60 Å, the nearest two 180° apart)", "Pu2": "6 O (2 at 1.86, 2 at 1.98 and 2 at 2.19 Å) [PuO₆ octahedron, uneven bonds, angles 80 to 100°]", "O1": "1 Pu at 1.87 Å, 1 Cr at 2.00 Å and 1 Tl at 2.93 Å", "O2": "3 Pu (2 at 2.19 and 1 at 2.36 Å) and 1 Tl at 3.11 Å", "O3": "2 Pu at 1.86 and 2.60 Å (107° apart) and 2 Tl at 2.91 and 3.00 Å", "O4": "1 Cr at 1.95 Å, 1 Pu at 1.98 Å and 2 Tl at 3.28 and 3.37 Å"}, "shortest_distances_of_other_pairs_Å": {"Cr–Pu": 3.61, "Pu–Pu": 3.62, "Tl–Cr": 3.97}, "lowest_mixture_of_other_formulas": [{"formula": "PuO2", "space_group": "Fm-3m", "share_of_atoms": 0.5, "formation_energy_eV_per_atom": -3.613, "structure_is_from": "the Materials Project"}, {"formula": "TlCrO4", "space_group": "Pnma", "share_of_atoms": 0.333, "formation_energy_eV_per_atom": -1.44, "structure_is_from": "the Materials Project"}, {"formula": "Tl2O3", "space_group": "Ia-3", "share_of_atoms": 0.139, "formation_energy_eV_per_atom": -0.872, "structure_is_from": "the Materials Project"}, {"formula": "O2", "share_of_atoms": 0.028}], "energy_above_that_mixture_meV_per_atom": 213}, "structure": {"cell": {"a": 12.221, "b": 7.784, "c": 7.23, "beta": 125.85}, "sites": [["Tl", "4i", 0.3647, 0, 0.1327], ["Cr", "2a", 0, 0, 0], ["Pu", "2c", 0, 0, 0.5], ["Pu", "4f", 0.25, 0.25, 0.5], ["O", "4i", 0.0701, 0, 0.8102], ["O", "4i", 0.2233, 0, 0.608], ["O", "8j", 0.0939, 0.2943, 0.4796], ["O", "8j", 0.1374, 0.1753, 0.1779]], "relaxed_in": "r²SCAN+U (U = 1 eV on Cr and 1 eV on Pu)", "before_relaxation": {"source": "a calculated one from the Alexandria database", "space_group": "R-3m", "cell": {"a": 7.87, "c": 17.587}, "sites": [["Tl", "6c", 0, 0, 0.3454], ["Cr", "3a", 0, 0, 0], ["Pu", "9d", 0.5, 0, 0.5], ["O", "18h", 0.1221, 0.8779, 0.9379], ["O", "18h", 0.1238, 0.8762, 0.197]]}}, "notes_on_the_results": {"notes": ["The crystal's relaxation moved far from the starting structure.", "The crystal's relaxation began in space group R-3m with 18 atoms in the primitive cell, and didn't keep that symmetry.", "Through its 10 O, Tl shares faces with 1 Tl and 1 Cr, edges with 2 Tl and 7 Pu, and corners with 2 Cr and 2 Pu. Through its 6 O, Cr shares faces with 2 Tl, and corners with 4 Tl and 6 Pu. Through its 8 O, Pu1 shares edges with 6 Tl and 4 Pu, and corners with 2 Cr. Through its 6 O, Pu2 shares edges with 4 Tl and 2 Pu, and corners with 2 Tl, 2 Cr and 2 Pu (Pu–O–Pu 125°).", "Occupations of the d and f shells' natural orbitals, out of 1 for each spin, with U = 1 eV on Cr and 1 eV on Pu: Cr, majority 0.95 × 2, 0.94, 0.33, 0.28 and minority 0.26, 0.23, 0.11, 0.09 × 2; Pu2, majority 0.99, 0.63, 0.56, 0.35, 0.28, 0.26, 0.20 and minority 0.52, 0.35, 0.23, 0.20, 0.18, 0.16, 0.00; Pu1, majority 0.99 × 2, 0.98, 0.60, 0.27, 0.22, 0.11 and minority 0.37, 0.16, 0.15, 0.09, 0.02 × 2, 0.01. These 5f orbitals are found without spin–orbit coupling, which would mix them, so the real states are combinations of them.", "The electrons with a U may settle in several states, and this is the lowest that a search found in this cell. The orbitals with a U have less symmetry than the starting structure, and the atoms were free to follow.", "The band gap is indirect, from the zone-boundary point k = (1, 0, −0.5) to the zone-boundary point k = (0, 0, 0.5). Both edges of the gap belong to the majority spin. The least direct gap within one spin lies at Γ. Here k is in the reciprocal axes of the conventional cell."]}, "run_times": {"relaxation_and_ground_state": ["The learned potential PET-OMat, first guess at the structure, which DFT may not use (18 atoms): 9 s on 4 vCPUs (Intel Xeon).", "r²SCAN+U single point, 20 runs (18 atoms): from 35 s (24 k-points, spin-polarised, light settings) to 3.7 min (3×3×3 k-mesh, spin-polarised) on 4 vCPUs (Intel Xeon), summing to 41 min.", "r²SCAN+U single point, 20 runs (spin-polarised): from 38 s (18 atoms, 3×3×3 k-mesh) to 19 min (36 atoms, 49 k-points, light settings) on 16 vCPUs, summing to 75 min.", "r²SCAN+U search for the lowest filling of the orbitals, 3 runs (18 atoms, 2×2×2 k-mesh, spin-polarised, light settings): 32 s to 13 min each on 4 vCPUs (Intel Xeon), summing to 25 min.", "r²SCAN+U relaxation, 8 runs (spin-polarised): from 99 s (18 atoms, 5×5×5 k-mesh, 2 steps) to 9.3 min (36 atoms, 18 k-points, 11 steps) on 16 vCPUs, summing to 37 min.", "r²SCAN+U single point with band energies, 2 runs (18 atoms, 144 k-points, spin-polarised): 76 s (bands at 36 k-points) and 82 s (bands at 77 k-points) on 16 vCPUs (Intel Xeon).", "r²SCAN+U single point with band energies (18 atoms, 24 k-points, bands at 11 k-points, spin-polarised): 73 s on 4 vCPUs (Intel Xeon).", "r²SCAN+U+SOC single point with band energies, 2 runs (18 atoms, 24 k-points): 2.8 min (bands at 11 k-points) and 29 min (with a search for the band edges over many further k-points) on 16 vCPUs (Intel Xeon).", "Together these used 43 vCPU-hours."]}}